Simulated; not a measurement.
{"formula": "NaCd2AlO4", "space_group": "I-42m", "property": "orbital make-up of the electronic states", "method": {"name": "r²SCAN, with Löwdin's projections of the states", "program": "our DFT code", "known_error": "In our tests on 61 crystals, our DFT code and VASP agreed within 0.05 eV on a centre and 1 point on a share nine times in ten, but another choice of orbitals often changes a share by 10 to 60% of itself, and typically moves a centre by 0.1 eV, or by 0.3 for an early metal's d and 0.7 for a metal's p."}, "notes": ["Our DFT code projects the states on free atoms' orbitals, made orthogonal by Löwdin's method, and our own script averages over energy, so counts and shares are approximate.", "A shell's centre is the mean energy of the middle 80% of its filled states, over all its element's atoms, and its marks are the means around their 10% and 90% points. Its count includes its share of the bonds, so a formally empty shell has one too.", "What a shell has below the lowest energy that is counted, as in the 2s bands of N, O and F, is left out, so its count can be short.", "In our tests against measurement (in arXiv:1505.05245 and arXiv:2007.11150), r²SCAN put the d states of Zn and Cd 1.6 to 3.2 eV too high.", "Energies are from the valence-band top, and states are counted down to −12 eV, or −17 for Cd 4d. A shell may have gaps between its marks, so its centre is a mean and needn't be a level. Weight in a distant band can pull a mark far out, and the centre too.", "The shares of the highest filled and the lowest empty state are means over any states that are degenerate with them. Those within 0.3 eV can differ, since a flatter band nearby can outweigh that state.", "The remaining notes are on the crystal's structure and ground state.", "The gap of an oxide of Zn, Cd, In or tetravalent Sn in r²SCAN is often half the real one."], "caution": "Some of these results are doubtful; see the notes after them.", "values": {"filled_shells": {"Cd 4d": {"electrons_per_atom": 9.9, "centre_eV": -6.32, "lower_mark_eV": -6.7, "upper_mark_eV": -4.6}, "Al 3p": {"electrons_per_atom": 0.8, "centre_eV": -2.86, "lower_mark_eV": -5.6, "upper_mark_eV": -1.4}, "O 2p": {"electrons_per_atom": 5.3, "centre_eV": -1.83, "lower_mark_eV": -4.6, "upper_mark_eV": -0.4}}, "shares_within_0.3_eV_of_the_valence_band_top_percent": {"O 2p": 90, "Cd 4d": 8, "the rest": 2}, "shares_within_0.3_eV_of_the_conduction_band_bottom_percent": {"O 2p": 10, "the rest": 90}, "shares_of_the_highest_filled_state_percent": {"O 2p": 91, "Cd 4d": 8, "the rest": 1}, "shares_of_the_lowest_empty_state_percent": {"O 2p": 5, "the rest": 95}}, "structure": {"cell": {"a": 5.14, "c": 8.516}, "sites": [["Na", "2a", 0, 0, 0], ["Cd", "4d", 0, 0.5, 0.25], ["Al", "2b", 0, 0, 0.5], ["O", "8i", 0.2054, 0.2054, 0.3879]], "relaxed_in": "r²SCAN", "starting_structure": "a calculated one from the Alexandria database"}, "ground_state": {"method": "r²SCAN", "program": "our DFT code", "energy_above_hull_meV_per_atom": 65, "magnetic_order": "none"}, "notes_on_the_results": {"notes": ["The rest of the states lies in shells that aren't named, such as most elements' outer s, or in no orbital, as between the atoms. At the conduction-band bottom it is so large that the named shells are a poor description. Most metals' empty p shells aren't projected on, so their neighbours' counts and shares take in part of that weight."]}, "run_times": {"this_property": ["Our DFT code, r²SCAN single point with density of states (8 atoms, 6×6×6 k-mesh, 13×13×13 k-mesh for the density of states): 17 s on 16 vCPUs (Intel Xeon)."]}}